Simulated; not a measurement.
{"formula": "HfZrO4", "space_group": "P-1", "property": "a dopant's or impurity's charge states, levels and formation energy", "of": {"defect": "Y on Hf's site"}, "series": ["Guests on Hf's site in HfZrO4 (P-1)", "Y on Hf's site in different crystals"], "results": {"r²SCAN": {"method": {"name": "r²SCAN supercell at one k-point, searched from several starting structures in PBEsol, corrected for its size, and set against HSE06's band edges, with the energies of the states that are stable or nearly so from a larger supercell of 144 atoms", "program": "VASP 6.6.1 for the supercells and the alignment of the band edges, and our DFT code for the host's permittivities, gap in HSE06 and competing phases, with our own scripts for the search, the relaxations and the size correction", "known_error": "As it's run here, 23 levels of single acceptors were 0.20 eV from measured ones on average, or 48% of their mean depth, and mostly too deep. It gave no value for 1 more, which may be the harder ones. The tests of the method as it's run here weren't blind: the calculation, and our rules for which values count, were refined after results on those cases had been seen, though nothing was fitted to them. With earlier builds and no larger supercell, a blind test missed our pass mark on 15 acceptors, whose depths were 0.20 eV from measured ones on average (75% of the mean depth), and mostly too large. Localised holes have come out as much as 0.8 eV too deep, which for Zn in Ga₂O₃ was 108% of the measured depth. Formation energies were checked only for 8 interstitial 3d metals in Si, and were 0.43 eV (16%) from measured ones on average, and mostly too low.", "formation_energies": "They are VASP's, all lowered by 0.18 eV, which is our DFT code's difference from it on single points at a charge of −1, each with its own elements. That is because VASP's PAW files here are lighter."}, "values": {"host_band_gap_in_HSE06_eV": 5.38, "stable_charges": [1, 0, -1], "transition_levels": [{"charges": "+1/0", "rests_on": "the carrier's orbital in the distorted cell without it, which avoids self-interaction", "above_valence_band_eV": 0.68, "below_conduction_band_eV": 4.7}, {"charges": "0/-1", "rests_on": "the carrier's orbital in the distorted cell without it, which avoids self-interaction", "above_valence_band_eV": 0.72, "below_conduction_band_eV": 4.66, "kind": "hole localised at the defect"}], "formation_energy_with_fermi_level_at_valence_band_top_eV": {"+1": 1.34, "0": 2.02, "-1": 2.74}, "formation_energy_with_fermi_level_in_mid_gap_eV": 0.05, "growth_for_these_energies": {"favours_the_defect": "most", "chemical_potentials_from_elements_at_0_K_eV": {"Y": -8.3, "Hf": -9.21}, "in_equilibrium_with": ["O₂ gas at 1000 K and 1 bar", "solid ZrO₂ from the Materials Project", "solid HfO₂ from the Materials Project", "solid Y₂Zr₄O₁₁ from our own calculations"]}, "unpaired_electrons": {"+1": 0, "0": 1, "-1": 0}, "capture_of_a_carrier": {"charge_before": 0, "captures": "electron", "zero_phonon_line_eV": 4.66, "relaxation_energy_eV": 1.03, "mean_phonon_energy_meV": 51, "huang_rhys_factor": 20.4, "classical_barrier_to_nonradiative_capture_eV": 3.2, "emission_peak_if_radiative_eV": 3.63, "emission_width_at_300_K_eV": 0.62}, "further_charges_may_be_stable": true}, "bader_charges": {"method": "Bader's partition of r²SCAN's density in our DFT code, on VASP's structures and spins, in units of e. They are usually much smaller than formal charges.", "by_the_cell's_charge": {"+1": {"guest": 2.23, "atom_that_it_replaces": 2.73, "nearest_neighbours": [{"element": "O", "count": 7, "mean_charge": -1.19, "in_the_perfect_crystal": -1.36}]}, "−1": {"guest": 2.23, "atom_that_it_replaces": 2.73, "nearest_neighbours": [{"element": "O", "count": 7, "mean_charge": -1.36, "in_the_perfect_crystal": -1.36}]}}}, "second_code": {"method": "Our DFT code repeated the stable states in r²SCAN as single points on VASP's structures and spins, with its own PAW files and its own energies of the elements. It then searched each for a lower electronic state, with the spin free and the atoms held. The structures, the band edges, any change in a larger supercell and any hydrogen-like estimate are taken from the first calculation, so those aren't checked. For a localised carrier only the closed shell at its structure was repeated, since its energy is taken from that.", "levels_above_valence_band": {"(+1/0)": {"VASP_eV": 0.68, "dft_eV": 0.76, "difference_as_percent_of_the_gap": 1.4}, "(0/−1)": {"VASP_eV": 0.72, "dft_eV": 0.72, "difference_as_percent_of_the_gap": 0.1}}, "formation_energy_from_the_elements_in_mid_gap": {"dft_eV": 0.96, "difference_as_percent": -15.5}, "search_by_charge": {"+1": "It found no state more than 0.05 eV lower.", "−1": "It found no state more than 0.05 eV lower."}}}, "HSE06": {"method": {"name": "HSE06 supercell at one k-point, with the atoms relaxed from where r²SCAN left them after a search in PBEsol, and corrected for its size, with r²SCAN's changes of energy in a larger supercell of 144 atoms", "program": "Our DFT code, after the semilocal runs in VASP 6.6.1, with our own scripts for the search, the relaxations and the size correction", "known_error": "As it's run here, 22 levels of single acceptors were 0.12 eV from measured ones on average, or 29% of their mean depth. It gave no value for 2 more, which may be the harder ones. The tests of the method as it's run here weren't blind: the calculation, and our rules for which values count, were refined after results on those cases had been seen, though nothing was fitted to them. It usually binds a localised hole less deeply than the study in r²SCAN does."}, "values": {"host_band_gap_eV": 5.45, "stable_charges": [1, -1], "transition_levels": [{"charges": "+1/-1", "above_valence_band_eV": 0.85, "below_conduction_band_eV": 4.6}], "further_charges_may_be_stable": true}}, "DD-RSH-CAM": {"method": {"name": "DD-RSH-CAM supercell at one k-point, with the atoms relaxed from where r²SCAN left them after a search in PBEsol, and corrected for its size, with r²SCAN's changes of energy in a larger supercell of 144 atoms", "program": "Our DFT code, after the semilocal runs in VASP 6.6.1, with our own scripts for the search, the relaxations and the size correction", "known_error": "As it's run here, 20 levels of single acceptors were 0.53 eV from measured ones on average, or 122% of their mean depth, and mostly too deep. We count that as a miss. It gave no value for 4 more, which may be the harder ones. The tests of the method as it's run here weren't blind: the calculation, and our rules for which values count, were refined after results on those cases had been seen, though nothing was fitted to them. Localised holes have come out over 1 eV too deep, which for Li in MgO is over 150% of the measured depth."}, "values": {"host_band_gap_eV": 6.53, "stable_charges": [1, -1], "transition_levels": [{"charges": "+1/-1", "above_valence_band_eV": 1.55, "below_conduction_band_eV": 4.98}], "further_charges_may_be_stable": true}}}, "formation_energy_from_the_elements_in_mid_gap": {"about": "The guest comes from its element at 0 K, and any atom that it replaces returns to its own, so no compound limits their chemical potentials. The Fermi level is in the middle of HSE06's gap, and each method has its own lowest charge there. The elements have r²SCAN's structures and magnetic orders in each method, but for weak moments and moves worth under 0.05 eV, and any change that r²SCAN found in a larger supercell is added in each. Unless it's noted otherwise, the r²SCAN and rev-vdW-DF2 values are VASP's, shifted by our DFT code's difference from it on single points in r²SCAN. The HSE06 value comes from the same code and supercells as its levels, with no dispersion forces. The rev-vdW-DF2 value comes from single points in VASP on r²SCAN's structures and spins, at each charge within 0.5 eV of the lowest in r²SCAN. HSE06's and rev-vdW-DF2's formation energies haven't been checked against measurements. HSE06's value rests on elemental Hf and Y, and a hybrid is poorly suited to a metal with partly filled d bands.", "r²SCAN": {"program": "VASP, shifted towards our DFT code", "charge": -1, "energy_eV": 0.96}, "HSE06": {"program": "our DFT code", "charge": -1, "energy_eV": 0.91, "by_charge_with_fermi_level_at_valence_band_top_eV": {"+1": 1.93, "−1": 3.63}}, "rev-vdW-DF2": {"program": "VASP, shifted towards our DFT code", "charge": -1, "energy_eV": 0.76}, "agreement": {"on_the_sign": "they agree", "spread_eV": 0.2, "spread_as_percent_of_the_mean_size": 23}}, "explaining_quantities": {"about": "These are for the first supercell, and the charges that came out stable, except those whose energy is only an estimate. Each functional relaxes from the last one's structure, and stops once it's predicted to gain under 8 meV more (16 in r²SCAN, after its first step), so distances may be a few hundredths of an Å off its own minimum, or still the last one's. One k-point can split bonds that should be equal, by as much as 6% for a soft centre in a narrow gap, and so a splitting of that size doesn't show a real distortion. A guest's move off its site may be false too. Orbitals are Kohn–Sham ones at the supercell's one k-point, which misses the band edges, and count from that functional's own valence-band top with no correction for the cell's charge, so they aren't transition levels. The nearest atoms needn't all be bonded.", "host_band_edges_on_r²SCAN's_structure_with_the_mean_potentials_aligned": {"r²SCAN": {"valence_band_top_eV": 0.0, "conduction_band_bottom_eV": 4.29}, "HSE06": {"valence_band_top_eV": -0.7, "conduction_band_bottom_eV": 4.68}}, "host_static_permittivity_in_r²SCAN_principal_values": [15.5, 19.6, 21.4], "r²SCAN": {"moments_and_shares": "within VASP's atomic spheres", "nearest_atoms_of_the_replaced_atom_Å": {"O": [2.04, 2.05, 2.13, 2.14, 2.15, 2.23, 2.25]}, "by_charge": {"+1": {"nearest_atoms_Å": {"O": [2.18, 2.23, 2.29, 2.3, 2.32, 2.32]}, "guest_off_its_site_Å": 0.16, "largest_move_of_a_host_atom_Å": 1.38, "the_cell's_moment_μB": 0, "highest_filled_orbital": {"eV": -0.09, "percent_on_the_guest": 0}, "lowest_empty_orbital": {"eV": 3.61, "percent_on_the_guest": 1}}, "0": {"nearest_atoms_Å": {"O": [2.16, 2.22, 2.3, 2.31, 2.34, 2.38]}, "guest_off_its_site_Å": 0.07, "largest_move_of_a_host_atom_Å": 0.19, "percent_of_the_trapped_carrier_on_the_guest": 1}, "-1": {"no_atom_moved_in_this_functional": true, "nearest_atoms_Å": {"O": [2.16, 2.16, 2.23, 2.28, 2.29, 2.32, 2.35]}, "guest_off_its_site_Å": 0.04, "largest_move_of_a_host_atom_Å": 0.14, "the_cell's_moment_μB": 0, "highest_filled_orbital": {"eV": -0.02, "percent_on_the_guest": 0}, "lowest_empty_orbital": {"eV": 4.53, "percent_on_the_guest": 0}}}}, "HSE06": {"moments_and_shares": "Hirshfeld's and Voronoi's, in our DFT code", "nearest_atoms_of_the_replaced_atom_Å": {"O": [2.05, 2.06, 2.14, 2.14, 2.16, 2.24, 2.25]}, "by_charge": {"+1": {"nearest_atoms_Å": {"O": [2.18, 2.23, 2.27, 2.29, 2.3, 2.31]}, "guest_off_its_site_Å": 0.17, "largest_move_of_a_host_atom_Å": 1.36, "the_cell's_moment_μB": 0, "highest_filled_orbital": {"eV": -0.1, "percent_on_the_guest": 0}, "lowest_empty_orbital": {"eV": 5.21, "percent_on_the_guest": 1}}, "-1": {"nearest_atoms_Å": {"O": [2.24, 2.27, 2.29, 2.32, 2.35]}, "guest_off_its_site_Å": 0.04, "largest_move_of_a_host_atom_Å": 0.13, "the_cell's_moment_μB": 0, "highest_filled_orbital": {"eV": -0.03, "percent_on_the_guest": 0}, "lowest_empty_orbital": {"eV": 5.71, "percent_on_the_guest": 0}}}}, "DD-RSH-CAM": {"moments_and_shares": "Hirshfeld's and Voronoi's, in our DFT code", "nearest_atoms_of_the_replaced_atom_Å": {"O": [2.05, 2.06, 2.13, 2.14, 2.15, 2.26, 2.26]}, "by_charge": {"+1": {"nearest_atoms_Å": {"O": [2.18, 2.23, 2.26, 2.29, 2.3, 2.3]}, "guest_off_its_site_Å": 0.18, "largest_move_of_a_host_atom_Å": 1.36, "the_cell's_moment_μB": 0, "highest_filled_orbital": {"eV": -0.09, "percent_on_the_guest": 0}, "lowest_empty_orbital": {"eV": 6.29, "percent_on_the_guest": 2}}, "-1": {"nearest_atoms_Å": {"O": [2.24, 2.26, 2.28, 2.34, 2.35]}, "guest_off_its_site_Å": 0.04, "largest_move_of_a_host_atom_Å": 0.14, "the_cell's_moment_μB": 0, "highest_filled_orbital": {"eV": -0.03, "percent_on_the_guest": 0}, "lowest_empty_orbital": {"eV": 6.79, "percent_on_the_guest": 0}}}}}, "structure": {"host": {"relaxed_in": "r²SCAN", "relaxed_by": "our DFT code", "cell": {"a": 5.133, "b": 5.204, "c": 5.312, "alpha": 89.89, "beta": 80.57, "gamma": 89.85}, "sites": [["Hf", "2i", 0.2229, 0.4587, 0.2084], ["Zr", "2i", 0.2246, 0.0427, 0.7095], ["O", "2i", 0.0505, 0.7554, 0.9784], ["O", "2i", 0.052, 0.7403, 0.4782], ["O", "2i", 0.4289, 0.167, 0.3435], ["O", "2i", 0.4318, 0.3345, 0.8447]], "starting_structure": "an ordered model of a disordered alloy, made by putting other elements into a structure from the Materials Project or the Crystallography Open Database and relaxing it with the learned potential PET-OMat"}, "defect_in_r²SCAN": {"supercell_vectors_Å": [[-6.006, 5.199, -5.218], [-6.042, -5.209, -5.214], [-3.35, 0.023, 10.493]], "the_16_nearest_atoms_from_the_guest_by_charge_Å": {"+1": [["O", 1.97, 0.87, -0.29], ["O", -0.67, 1.43, 1.5], ["O", -1.13, 1.44, -1.27], ["O", -0.95, -1.23, 1.68], ["O", 1.06, -1.93, -0.66], ["O", 1.02, -0.99, -1.83], ["O", -1.61, -1.28, -1.08], ["Zr", -2.21, 2.48, 0.41], ["Hf", 2.69, 0.33, -2.19], ["Hf", -2.66, 0.3, -2.24], ["Hf", -1.7, 0.3, 3.07], ["Zr", -2.15, -2.76, 0.39], ["Zr", -0.44, -2.41, -2.57], ["O", -3.41, 0.98, -0.36], ["O", 1.32, 1.67, -2.9], ["Zr", 0.42, -2.4, 2.76]], "0": [["O", 1.18, -1.69, 0.66], ["O", 1.86, 1.05, -0.41], ["O", -0.71, 1.5, 1.47], ["O", -1.61, -1.22, -1.11], ["O", -1.16, 1.54, -1.28], ["O", -1.19, -1.12, 1.67], ["O", 0.85, -0.75, -2.1], ["Zr", -2.24, 2.56, 0.4], ["Zr", 0.44, -2.23, 2.57], ["Hf", 2.6, 0.43, -2.25], ["Zr", -2.23, -2.65, 0.39], ["Hf", -2.68, 0.37, -2.21], ["Hf", -1.77, 0.39, 3.03], ["O", -3.41, 1.0, -0.29], ["Zr", -0.54, -2.29, -2.7], ["O", 1.28, 1.82, -2.94]], "-1": [["O", 1.19, -1.65, 0.73], ["O", 1.85, 1.07, -0.35], ["O", -0.7, 1.51, 1.49], ["O", 0.8, -0.72, -2.01], ["O", -1.65, -1.2, -1.05], ["O", -1.16, 1.57, -1.24], ["O", -1.19, -1.1, 1.7], ["Hf", 2.48, 0.39, -2.21], ["Zr", -2.23, 2.57, 0.44], ["Zr", 0.46, -2.2, 2.61], ["Zr", -0.44, -2.19, -2.63], ["Hf", -2.66, 0.38, -2.18], ["Zr", -2.22, -2.63, 0.42], ["Hf", -1.77, 0.41, 3.06], ["O", -3.41, 1.02, -0.25], ["O", 1.3, 1.9, -2.91]]}}}, "notes": {"on all the methods": ["Charges from +1 to −1 were calculated, in a supercell of 72 atoms whose images lie 9.5 Å apart. There, at one mean-value k-point, away from Γ, VASP relaxed 61 defect structures with PBEsol, and then, with r²SCAN, the best at each charge that the defect held. A relaxation stops, often at its first step in the second functional, once it is predicted to gain under 4 meV more in the first or 8 meV in the second (16 after its first step), and that gain is counted. One that runs out of steps may have up to 50 meV left. The size correction (after Kumagai and Oba) uses a static permittivity of 16 to 21 by axis. Of the structures in PBEsol, 16 began from random distortions, at charges of +1 and −1, and nine of these came to no usable end. Where PBEsol left other forms near the best there, the lowest few were relaxed in r²SCAN too. Last, at +1, 16 in PBEsol began with two of the host's O atoms joined. That stage found no clearly lower state that is counted.", "The search didn't go past a charge of +1, at which two O are bonded to each other. Such a state can often take a further hole, so a higher charge may be stable.", "This Y has no valence electron left to give once the defect's charge is −1, so at +1 the further holes are on the host's atoms.", "Only the nearest neighbours are listed, so longer bonds may be left out.", "Every value leaves out spin–orbit coupling, which in r²SCAN hardly changes the host's gap.", "The host was relaxed with its symmetry kept. On a coarser k-mesh that both codes took, VASP's gap with the supercell's PAW files differs from our DFT code's in HSE06 by −0.027 eV (−0.5%), and in DD-RSH-CAM by −0.047 eV (−0.7%). The conduction-band bottom is set by our DFT code's gap, so depths below it from VASP's cells would change by as much against VASP's own.", "DD-RSH-CAM's share of exact exchange comes from the electronic permittivity in r²SCAN, and wasn't made self-consistent. Fitted to the screening in the random-phase approximation on r²SCAN's bands, its inverse range is 1.49 Å⁻¹.", "The search can still miss a lower structure. In 91 settled defects of a random sample, twelve further random starting structures at each charge that they held lowered the least energy at some Fermi level by over 0.1 eV in 11, in r²SCAN's first supercell. The median of those falls was 0.4 eV (17% of the gap), and the largest 1.9 eV. Counting unstable charges too, 27 of 424 states fell by over 0.1 eV. This record's values include no such further random structures.", "To scale any error here, 0.1 eV is 1.9% of this crystal's gap in HSE06. The tests and other runs of ours that the methods' notes cite mostly used earlier builds of the programs."], "on r²SCAN": ["Aligned by the mean electrostatic potential, HSE06's valence-band top lies 0.70 eV below r²SCAN's, and its conduction-band bottom 0.39 eV above r²SCAN's, whose gap is 4.29 eV with the supercell's settings. Unless it is said below, a deep level stays put while those edges move, so its depth changes by that edge's shift.", "With r²SCAN, VASP also relaxed the states that are stable or nearly so in a larger supercell, of 144 atoms whose images lie 12.4 Å apart, and corrected them likewise. That changed their energies by +0.09 eV at +1, −0.04 eV at 0 with the hole trapped and −0.02 eV at −1. The results include those changes, while the structures and the relaxation that follows a capture are the first cell's. Any other charge takes the change of the nearest one that was repeated without a trapped carrier. Counting from the valence-band top, the first cell alone gave (+1/−1) at 0.75 eV. A still larger cell might move (+1/0) by up to as much again, either way.", "At the level (0/−1) the hole is localised on a single O (one with 1 Hf, 1 Y and 1 Zr neighbours). Its energy is taken from the orbital that it empties, in the distorted cell with that orbital filled, since r²SCAN would spread it out, and moves with the valence-band top from r²SCAN to HSE06.", "At a charge of −1, it has 7 O at 2.16 to 2.35 Å, where Hf had 7 O at 2.04 to 2.25 Å. At a charge of 0 the defect has the localised hole. 64% of its orbital is on one O, with 18% in all on two more O nearby. The first O's bond to Zr, of 2.02 Å, lengthens by 0.14 Å, its bond to Hf, of 2.03 Å, lengthens by 0.09 Å, and its bond to Y, of 2.28 Å, lengthens by 0.10 Å.", "At a charge of 0 the defect can capture an electron from the conduction-band bottom, which frees 4.66 eV. The atoms then move, by 2.6 amu^½ Å in mass-weighted distance, and give 1.03 eV to phonons, so the emission peaks at 3.63 eV. Of that relaxation, 0.30 eV is the correction for the cell's size, mostly for the ions' polarisation beyond it. The motion and its forces are only those within the cell. By the forces that set off that motion, the phonons' mean energy is 51 meV, and so the Huang–Rhys factor is 20. That makes the band 0.54 eV wide at half its height in the cold, and 0.62 eV at 300 K. The two states' parabolas cross 3.2 eV up, which is the classical barrier to capture without light. Any error in HSE06's gap passes into these energies. Stiff modes rule the phonons' mean energy, so the Huang–Rhys factor is a lower bound. The electron is taken from its band's edge, though by this method it first traps itself in this crystal, by 0.17 eV, which would lower the zero-phonon line by as much. In our tests of an earlier version of this method in GaN, emission peaks were 0.15 to 0.9 eV too low, or 4 to 26% of its gap.", "By this method a hole also traps itself in the perfect crystal, by 0.35 eV, so no more than the rest of its depth binds it to the defect.", "O₂ is taken as no richer than at 1000 K and 1 bar, and all else is at 0 K. With the Fermi level less than 2.64 eV below the conduction-band bottom its energy is below zero, so it would form until it had pushed the Fermi level back.", "The charge 0 is stable by only 0.02 eV, which is within this method's error, so it may not be stable at all. Where Y has a partly filled d shell, its levels are less sure, since r²SCAN misplaces such a shell. HSE06 often makes so wide a gap too narrow, by a few tenths of an eV or, in the widest, by over 2 eV, so levels may lie further from one edge or both than is given, and one just inside the true gap may be missed. The edges' error also passes into the formation energies of charged states, and of those with a shallow or localised carrier.", "The chemical potentials rest on energies at 0 K in r²SCAN, by our DFT code, of the elements, the host and any competing phases, each relaxed within its symmetry and searched for lower magnetic states in small cells. Those phases were picked from lists of known and predicted crystals by earlier calculations and learned potentials' estimates, so one may have been missed. Unmeasured cells that seem to be only the host with a little of the guest weren't counted.", "The potentials depend on a compound of which our lists have no measured structure. If it isn't really so stable, the defect would usually cost less.", "Between the charges +1 and −1 this Y's Bader charge changes by only 0.01 e, so the carriers that make that difference probably lie mostly on the host's atoms."], "on HSE06": ["Our DFT code then relaxed the perfect cell and three of the defect's structures in HSE06, on the same lattice. The perfect cell's atoms moved by up to 0.02 Å, which gained 0.10 eV, and the defect's structures were given the same moves beforehand. The valence-band top and the gap of 5.45 eV are HSE06's by our DFT code for the crystal's own cell, whose atoms were relaxed likewise, but on a k-mesh and with its symmetry kept. That widened the gap by 0.07 eV.", "At each structure's end our DFT code searched for a lower electronic state, with the net spin free. The atoms were held in that search, so it can miss a state that is lower only once they have moved. For the states that count it found none more than 0.03 eV lower.", "With r²SCAN, VASP also relaxed the states that are stable or nearly so in a larger supercell, of 144 atoms whose images lie 12.4 Å apart, and corrected them likewise. That changed their energies by +0.09 eV at +1, −0.04 eV at 0 and −0.02 eV at −1. HSE06 wasn't run in that cell, and its energies at those charges are given the same changes. A still larger cell might move a level by up to as much again, either way. Any other charge takes the change of the nearest one that was repeated without a trapped carrier. Where its own hole is spread and not trapped, that state takes the change of the one without it.", "As the Fermi level rises through the gap, the defect's charge goes from +1 to −1. (+1/−1) lies 0.85 eV above the valence-band top and 4.60 eV below the conduction-band bottom. It takes more than one electron at once (negative U), and there the charge 0 lies 0.33 eV higher.", "Counting from the valence-band top, the study from r²SCAN's energies, in HSE06's gap of 5.38 eV on r²SCAN's structure, has (+1/0) at 0.68 eV; (0/−1) at 0.72 eV. That study's energy at a charge of 0 isn't plain r²SCAN's, whose self-interaction tends to spread a carrier. The trapped hole's energy is taken from its orbital, as calculated in the same structure without that carrier.", "The defect's own relaxation in HSE06 gained 0.06 eV at +1, 0.02 eV at 0 and 0.00 eV at −1. With self-interaction taken out, the study in r²SCAN traps a hole 0.72 eV from the valence-band top, at a charge of 0. Methods can differ by half an eV or more on such a carrier, even on one structure.", "The following capture's numbers are only for information, and aren't settled, since one of its two states isn't counted as stable. At a charge of 0 the defect can capture an electron from the conduction-band bottom, which frees 4.93 eV. The atoms then move, by 3.0 amu^½ Å in mass-weighted distance, and give 1.23 eV to phonons, so the emission peaks at 3.69 eV. Of that relaxation, 0.30 eV is the correction for the cell's size, mostly for the ions' polarisation beyond it. The motion and its forces are only those within the cell. By the forces that set off that motion, the phonons' mean energy is 50 meV, and so the Huang–Rhys factor is 25. That makes the band 0.58 eV wide at half its height in the cold, and 0.68 eV at 300 K. The two states' parabolas cross 2.8 eV up, which is the classical barrier to capture without light. Any error in HSE06's gap passes into these energies. This capture is at the level (0/−1), 0.52 eV above the valence-band top and 4.93 eV below the conduction-band bottom. That isn't among the levels above, since the state at a charge of 0 misses being stable by 0.33 eV where it comes nearest. In that state, with one unpaired electron and 74% of the atoms' spin on one O, it has 7 O at 2.16 to 2.39 Å, where Hf had 7 O at 2.05 to 2.25 Å.", "HSE06 often makes so wide a gap too narrow, by a few tenths of an eV or, in the widest, by over 2 eV, so levels may lie further from one edge or both than is given, and one just inside the true gap may be missed."], "on DD-RSH-CAM": ["Our DFT code then relaxed the perfect cell and three of the defect's structures in DD-RSH-CAM, on the same lattice. The perfect cell's atoms moved by up to 0.06 Å, which gained 0.20 eV, and the defect's structures were given the same moves beforehand. The valence-band top and the gap of 6.53 eV are DD-RSH-CAM's by our DFT code for the crystal's own cell, whose atoms were relaxed likewise, but on a k-mesh and with its symmetry kept. That widened the gap by 0.14 eV. DD-RSH-CAM's share of exact exchange falls from 100% at short range to 21% at long range, which is the inverse of the crystal's electronic permittivity, and is half way between at 0.3 Å. Where a band edge is made of d levels whose shell isn't full, DD-RSH-CAM's gap can be far too wide: by 1 to 3 eV in the monoxides from MnO to NiO (Liu et al., 2020, J. Phys.: Condens. Matter 32, 015502). In our tests it is 0.7 eV too wide in TiO₂, whose shell is empty, and in LiCoO₂, whose cobalt has no moment, it is 6.5 eV where HSE06 gives 4.2.", "At each structure's end our DFT code searched for a lower electronic state, with the net spin free. The atoms were held in that search, so it can miss a state that is lower only once they have moved. For the states that count it found none more than 0.03 eV lower.", "With r²SCAN, VASP also relaxed the states that are stable or nearly so in a larger supercell, of 144 atoms whose images lie 12.4 Å apart, and corrected them likewise. That changed their energies by +0.09 eV at +1, −0.04 eV at 0 and −0.02 eV at −1. DD-RSH-CAM wasn't run in that cell, and its energies at those charges are given the same changes. A still larger cell might move a level by up to as much again, either way. Any other charge takes the change of the nearest one that was repeated without a trapped carrier. Where its own hole is spread and not trapped, that state takes the change of the one without it.", "As the Fermi level rises through the gap, the defect's charge goes from +1 to −1. (+1/−1) lies 1.55 eV above the valence-band top and 4.98 eV below the conduction-band bottom. It takes more than one electron at once (negative U), and there the charge 0 lies 0.15 eV higher.", "Counting from the valence-band top, the study from r²SCAN's energies, in HSE06's gap of 5.4 eV, has (+1/0) at 0.68 eV; (0/−1) at 0.72 eV. That puts (+1/0) 4.70 eV and (0/−1) 4.66 eV below HSE06's conduction-band bottom. That study's energy at a charge of 0 isn't plain r²SCAN's, whose self-interaction tends to spread a carrier. The trapped hole's energy is taken from its orbital, as calculated in the same structure without that carrier.", "The defect's own relaxation in DD-RSH-CAM gained 0.07 eV at +1, 0.07 eV at 0 and 0.00 eV at −1. With self-interaction taken out, the study in r²SCAN traps a hole 0.72 eV from the valence-band top, at a charge of 0. Methods can differ by half an eV or more on such a carrier, even on one structure.", "The following capture's numbers are only for information, and aren't settled, since one of its two states isn't counted as stable. At a charge of 0 the defect can capture an electron from the conduction-band bottom, which frees 5.13 eV. The atoms then move, by 3.3 amu^½ Å in mass-weighted distance, and give 1.42 eV to phonons, so the emission peaks at 3.70 eV. Of that relaxation, 0.31 eV is the correction for the cell's size, mostly for the ions' polarisation beyond it. The motion and its forces are only those within the cell. By the forces that set off that motion, the phonons' mean energy is 49 meV, and so the Huang–Rhys factor is 29. That makes the band 0.62 eV wide at half its height in the cold, and 0.72 eV at 300 K. The two states' parabolas cross 2.4 eV up, which is the classical barrier to capture without light. Any error in DD-RSH-CAM's gap passes into these energies. This capture is at the level (0/−1), 1.40 eV above the valence-band top and 5.13 eV below the conduction-band bottom. That isn't among the levels above, since the state at a charge of 0 misses being stable by 0.15 eV where it comes nearest. In that state, with one unpaired electron and 83% of the atoms' spin on one O, it has 7 O at 2.15 to 2.38 Å, where Hf had 7 O at 2.05 to 2.26 Å."]}, "run_times": ["HSE06 single point, with a search for lower states, in our DFT code (72 atoms): 23 s on one H200.", "HSE06 relaxation, with a search for lower states, in our DFT code (72 atoms): 20 s on one H200.", "HSE06 band edges of the host in our DFT code (12 atoms): 26 s on 16 vCPUs (AMD EPYC).", "HSE06 relaxation of the host's own cell in our DFT code (12 atoms): 180 s on 8 vCPUs (Intel Xeon).", "HSE06 band edges of the host in our DFT code (12 atoms): 40 s on 8 vCPUs (AMD EPYC).", "HSE06 relaxation, with a search for lower states, in our DFT code, 3 runs (72 atoms): 740 to 3,262 s each on 8 vCPUs (AMD EPYC, Intel Xeon).", "DD-RSH-CAM single point, with a search for lower states, in our DFT code (72 atoms): 27 s on one H200.", "DD-RSH-CAM relaxation, with a search for lower states, in our DFT code (72 atoms): 22 s on one H200.", "DD-RSH-CAM band edges of the host in our DFT code (12 atoms): 32 s on 16 vCPUs (AMD EPYC).", "DD-RSH-CAM relaxation of the host's own cell in our DFT code (12 atoms): 278 s on 8 vCPUs (Intel Xeon).", "DD-RSH-CAM band edges of the host in our DFT code (12 atoms): 132 s on 8 vCPUs (AMD EPYC).", "DD-RSH-CAM relaxation, with a search for lower states, in our DFT code, 3 runs (72 atoms): 1,294 to 2,845 s each on 8 vCPUs (Intel Xeon).", "HSE06 single point, with a search for lower states, in our DFT code (72 atoms): 203 s on 8 vCPUs (Intel Xeon).", "DD-RSH-CAM single point, with a search for lower states, in our DFT code (72 atoms): 309 s on 8 vCPUs (AMD EPYC).", "HSE06 single point of a reference in our DFT code, 2 runs (2 atoms): 32 to 61 s each on 8 vCPUs (AMD EPYC).", "r²SCAN single point, with a search for lower states, in our DFT code, 4 runs (72 atoms): 45 to 103 s each on 8 vCPUs (AMD EPYC, Intel Xeon).", "r²SCAN single point of a reference in our DFT code, 2 runs (2 atoms): 7 to 11 s each on 8 vCPUs (AMD EPYC, Intel Xeon)."]}